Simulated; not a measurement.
{"formula": "Y2RuPtAl4", "space_group": "Amm2", "property": "Bader charges", "method": {"name": "r²SCAN, with Bader's analysis of the density", "program": "our DFT code", "known_error": "In our tests on over 100 crystals, our DFT code's and VASP's mean charges of an element differed by 0.01 e in the median, and by about 0.3 e at most, in perchlorates, where our DFT code's match a calculation with all the electrons."}, "notes": ["A Bader charge is not an oxidation state: in a salt it's usually smaller, and in an alloy it also counts how the atoms share the space.", "Our own script averages the atoms' charges, and gives any maximum of the density on a bond between two like atoms of a non-metal or metalloid to those atoms.", "Electrons between the atoms, as in an electride, count as an atom's unless the density has a maximum there.", "The values leave out spin–orbit coupling."], "values": {"mean_charges_e": {"Y": 1.67, "Ru": -3.81, "Pt": -3.9, "Al": 1.1}, "mean_basin_volumes_Å3": {"Y": 15.9, "Ru": 34.5, "Pt": 35.5, "Al": 12.7}}, "structure": {"cell": {"a": 7.139, "b": 4.179, "c": 10.231}, "sites": [["Y", "2a", 0, 0, 0], ["Y", "2b", 0.5, 0, 0.1289], ["Ru", "2a", 0, 0, 0.2754], ["Pt", "2b", 0.5, 0, 0.8474], ["Al", "4c", 0.1926, 0, 0.7194], ["Al", "4c", 0.3041, 0, 0.407]], "relaxed_in": "r²SCAN", "starting_structure": "a calculated one from the Open Quantum Materials Database"}, "ground_state": {"method": "r²SCAN", "program": "our DFT code", "energy_above_hull_meV_per_atom": 62, "magnetic_order": "none"}, "run_times": {"this_property": ["Our DFT code, r²SCAN single point with Bader charges (8 atoms, 576 k-points): 35 s on 4 vCPUs (AMD EPYC)."]}}